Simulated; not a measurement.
{"formula": "C12H17NO3S", "space_group": "P-1", "property": "band gap under pressure", "method": {"name": "r²SCAN+rVV10, from cells of slightly less and more volume with the shape and atoms relaxed, at 0 K", "program": "dft", "known_error": "In our tests of r²SCAN on nine mostly stiff crystals without moments, the gap's dE/d ln V was on average 1.0 eV from the measured one and its dE/dP 7 meV per GPa, though a soft crystal's error per GPa can be many times that."}, "notes": ["Its molecules, chains or layers are only weakly bound to one another, so the modulus, and any slope per GPa, is rough.", "The remaining notes are on the crystal's structure and ground state.", "In a crystal of molecules, the gap in r²SCAN+rVV10 was typically 35 to 45% narrower than by G₀W₀ in our tests."], "caution": "Some of these results are doubtful; see the notes after them.", "values": {"gap_slope_with_pressure_meV_per_GPa": -45.7, "gap_slope_with_log_volume_eV": 0.54, "least_direct_gap_slope_with_log_volume_eV": 0.56, "hydrostatic_bulk_modulus_GPa": 11.8}, "structure": {"cell": {"a": 8.002, "b": 9.281, "c": 9.407, "alpha": 85.17, "beta": 72.47, "gamma": 64.83}, "sites": [["C", "2i", -0.0007, 0.3884, 0.207], ["C", "2i", -0.0027, 0.799, 0.5449], ["C", "2i", 0.1389, 0.2641, 0.4043], ["C", "2i", 0.1379, 0.3562, 0.2796], ["C", "2i", 0.1367, 0.6744, 0.74], ["C", "2i", 0.1363, 0.7689, 0.6169], ["C", "2i", 0.1792, 0.1516, 0.7919], ["C", "2i", 0.2675, 0.92, 0.124], ["C", "2i", 0.3972, 0.0951, 0.7402], ["C", "2i", 0.454, 0.331, 0.6818], ["C", "2i", 0.4805, 0.8084, 0.0903], ["C", "2i", 0.4819, 0.5469, 0.2844], ["H", "2i", -0.0049, 0.8724, 0.4489], ["H", "2i", -0.0033, 0.4619, 0.1113], ["H", "2i", 0.1096, 0.2552, 0.7323], ["H", "2i", 0.1202, 0.1853, 0.9111], ["H", "2i", 0.143, 0.0554, 0.7727], ["H", "2i", 0.1807, 0.8684, 0.2047], ["H", "2i", 0.2459, 0.2435, 0.4612], ["H", "2i", 0.223, 0.9379, 0.0229], ["H", "2i", 0.2462, 0.4022, 0.2381], ["H", "2i", 0.2363, 0.0354, 0.1712], ["H", "2i", 0.2446, 0.8156, 0.5788], ["H", "2i", 0.3774, 0.5896, 0.2208], ["H", "2i", 0.4261, 0.5002, 0.3898], ["H", "2i", 0.4299, 0.1441, 0.9931], ["H", "2i", 0.4534, 0.0693, 0.6196], ["H", "2i", 0.4669, -0.0141, 0.7932], ["H", "2i", 0.5117, 0.6936, 0.0433], ["O", "2i", 0.2577, 0.5785, 0.975], ["O", "2i", 0.387, 0.7506, 0.8021], ["O", "2i", 0.4035, 0.3423, 0.5679], ["N", "2i", 0.4546, 0.2142, 0.7765], ["S", "2i", 0.322, 0.6248, 0.8244]], "relaxed_in": "r²SCAN+rVV10", "starting_structure": "a measured one from the Crystallography Open Database"}, "ground_state": {"method": "r²SCAN+rVV10", "program": "dft", "energy_above_hull_meV_per_atom": 169, "band_gap_eV": 3.96, "magnetic_order": "none"}, "notes_on_the_results": {"notes": ["With 2% less and more volume (steps of 0.02 in ln V), and the shape and atoms relaxed, the pressure changes by +0.26 and −0.22 GPa, which is a bulk modulus of 11.8 GPa. Each 1% of volume changes a by 0.23%, b by 0.21% and c by 0.38%, and the angles too.", "The r²SCAN+rVV10 gap changes by −11 meV when squeezed and by +11 meV when stretched, so dE/d ln V is 0.54 eV and dE/dP is −45.7 meV per GPa.", "The least direct gap changes by −11 meV when squeezed and by +11 meV when stretched, so its dE/d ln V is 0.56 eV and its dE/dP is −47.1 meV per GPa.", "A slope of under 1 eV in the volume is within the method's error, so even its sign is unsure.", "The remaining notes are on the crystal's structure and ground state.", "Its volume ends 8% smaller than in the measured structure from which it began. The calculation leaves out thermal and zero-point expansion."]}, "run_times": {"this_property": ["r²SCAN+rVV10 relaxation in a fixed cell, 11 runs (68 atoms, 75 k-points): from 47 s (1 step) to 2.4 min (11 steps) on 16 vCPUs (Intel Xeon), summing to 18 min.", "r²SCAN+rVV10 single point with band energies, 3 runs (68 atoms, 18 k-points): from 23 s (bands at 56 k-points) to 36 s (bands at 68 k-points) on 16 vCPUs (Intel Xeon), summing to 93 s.", "Together these used 5.3 vCPU-hours."]}}